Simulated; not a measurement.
{"formula": "Rb2AcPuO6", "space_group": "Fm-3m", "property": "effective masses", "method": {"name": "r²SCAN without spin–orbit coupling or phonons, as the bare bands' conductivity masses, averaged over each edge's carriers at 300 K", "program": "The DFT code and BoltzTraP2 26.3.1", "known_error": "We have no test on magnets or on bands as narrow as its electrons', whose masses depend strongly on the functional, and whose real carriers often hop as small polarons."}, "notes": ["The distance to the next band is the least at one k-point, among the states within 0.1 eV of the edge.", "The masses are averaged over magnetic domains.", "The moments are held in their order, which a real crystal may have lost at 300 K. Another order, even of nearly the same energy, can halve or double a heavy mass.", "In reality an actinide's 5f bands are much changed by spin–orbit coupling and by correlation, which are left out, so the figures for any edge that is made of them are only a rough guide.", "The remaining notes are on the crystal's structure and ground state.", "A partly filled 5f shell has several states in r²SCAN, and a calculation can end in one that is up to 0.1 eV per atom above the lowest, with another gap and another ranking of the magnetic orders.", "r²SCAN puts the filled 5f levels of plutonium too high and the empty ones too low, so the real gap may be much wider than r²SCAN's, as it was by 1.5 to 2 eV in our tests of three dioxides.", "With spin–orbit coupling a gap in r²SCAN is usually too narrow, so it needn't be nearer the real one than the gap without.", "r²SCAN can choose the wrong magnetic order, or give one to a crystal that really has none."], "caution": "The crystal's structure or ground state is in some doubt; see the notes after the results.", "values": {"electron_mass_mₑ": 24, "electron_density_of_states_mass_mₑ": 25, "effective_density_of_conduction_states_at_300_K_per_cm3": 3.1e+21, "distance_to_the_next_conduction_band_of_its_spin_eV": 0.0, "hole_mass_mₑ": 1.5, "hole_density_of_states_mass_mₑ": 3.1, "effective_density_of_valence_states_at_300_K_per_cm3": 1.4e+20, "distance_to_the_next_valence_band_of_its_spin_eV": 0.0}, "structure": {"cell": {"a": 8.951}, "sites": [["Rb", "8c", 0.25, 0.25, 0.25], ["Ac", "4a", 0, 0, 0], ["Pu", "4b", 0.5, 0.5, 0.5], ["O", "24e", 0.2757, 0, 0]], "relaxed_in": "r²SCAN", "starting_structure": "a calculated one from the Alexandria database"}, "ground_state": {"method": "r²SCAN", "program": "dft", "energy_above_hull_meV_per_atom": 0, "magnetic_order": "antiferromagnetic"}, "notes_on_the_results": {"notes": ["Three bands of one spin meet at the valence top, to within 5 meV.", "The magnetic cell is twice as large as the crystal's primitive cell. That folds the bands, so the next band can be the same one, brought from another wavevector.", "The remaining notes are on the crystal's structure and ground state.", "The ground state's moments on plutonium are the spins alone, without the orbital moments that spin–orbit coupling brings. The real moments on plutonium, and their order, may be quite different, or they may vanish."]}, "run_times": {"this_property": ["r²SCAN single point with band energies, 6 runs (20 atoms, 108 k-points, spin-polarised): from 12 s (bands at 7 k-points) to 93 s (bands at 320 k-points) on 16 vCPUs (AMD EPYC), summing to 4.6 min.", "BoltzTraP2, band interpolation and Boltzmann transport (20 atoms, 40 bands, 395 irreducible k-points): 42 s on 4 vCPUs (AMD EPYC).", "Together these used 76 vCPU-minutes."]}}